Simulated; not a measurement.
{"formula": "ScVO2(SeO3)2", "space_group": "P2_1/c", "property": "point defect", "of": {"defect": "Cl on O's site", "site": ["O", "4e", 0.4242, 0.0618, 0.1301]}, "method": {"name": "r²SCAN supercell at one k-point, searched from several starting structures in PBEsol, relaxed in VASP, given its energies by single points in our DFT code, corrected for its size, and set against HSE06's band edges", "program": "VASP 6.6.1 for the supercells' structures, with our DFT code for their energies, our DFT code for the band edges and the permittivity, our DFT code for the search for higher spins, and pydefect 0.10.1 for the correction", "known_error": "Twenty donors' levels were 0.15 eV from measured ones on average, but the seven deeper than 0.1 eV were 0.4 off and the worst 1.4; formation energies were 0.5 eV off for Schottky and Frenkel pairs, nearly all in halides, and a like calculation of neutral oxygen vacancies was 0.8 eV off. All those tests but the oxygen vacancies' had VASP's energies for the supercells, and not our DFT code's. For those energies the cells weren't relaxed again in our DFT code, which would usually change the energies only slightly. A capture's relaxation and emission peak are more sensitive to that."}, "notes": ["Only the nearest neighbours are listed, so longer bonds may be left out. In such a compound of V, HSE06's gap may be too wide as well as too narrow, and the levels' depths err with it. The edges' error also passes into the formation energies of charged states, and of those with a shallow or localised carrier.", "The remaining notes are on the crystal's structure and ground state.", "A real form can lie above another if it is made at high pressure or temperature. DFT can also misrank two forms, as r²SCAN puts rutile above anatase, and hcp Co above bcc.", "In our tests on thirteen oxides of pentavalent V, the gap in r²SCAN was from 13% narrower than the measured one to 30% wider, and more often wider."], "caution": "Some of these results are doubtful; see the notes after them.", "values": {"host_band_gap_eV": 3.96, "stable_charges": null, "transition_levels": [{"charges": "+1/0", "above_valence_band_eV": 1.87, "below_conduction_band_eV": 2.09}], "formation_energy_with_fermi_level_at_valence_band_top_eV": {"+1": -0.76, "0": 1.11}, "formation_energy_with_fermi_level_in_mid_gap_eV": 1.11, "growth_for_these_energies": {"favours_the_defect": "most", "chemical_potentials_from_elements_at_0_K_eV": {"Cl": -1.2, "O": -1.12}, "in_equilibrium_with": ["Cl₂ gas at 1000 K and 1 bar", "elemental Se", "solid Sc₂(SeO₃)₃ from the Materials Project", "solid ScV₃O₉ from Alexandria"]}, "unpaired_electrons": {"+1": 0, "0": 1}, "capture_of_a_carrier": {"charge_before": 1, "captures": "electron", "zero_phonon_line_eV": 2.09, "relaxation_energy_eV": null, "mean_phonon_energy_meV": null, "huang_rhys_factor": null, "classical_barrier_to_nonradiative_capture_eV": null, "emission_peak_if_radiative_eV": null, "emission_width_at_300_K_eV": null}}, "structure": {"cell": {"a": 6.621, "b": 15.919, "c": 6.683, "beta": 92.87}, "sites": [["Sc", "4e", 0.0584, 0.1983, 0.3555], ["V", "4e", 0.3314, 0.0166, 0.3152], ["Se", "4e", 0.0417, 0.1049, 0.851], ["Se", "4e", 0.4338, 0.684, 0.9731], ["O", "4e", 0.0247, 0.1766, 0.0361], ["O", "4e", 0.07, 0.1818, 0.6776], ["O", "4e", 0.1205, 0.0688, 0.3676], ["O", "4e", 0.2088, 0.5809, 0.6926], ["O", "4e", 0.2511, 0.6836, 0.1374], ["O", "4e", 0.37, 0.2177, 0.3828], ["O", "4e", 0.4242, 0.0618, 0.1301], ["O", "4e", 0.4956, 0.5723, 0.9694]], "relaxed_in": "r²SCAN", "starting_structure": "a measured one from the Crystallography Open Database"}, "ground_state": {"method": "r²SCAN", "program": "our DFT code", "energy_above_hull_meV_per_atom": 7, "magnetic_order": "none"}, "notes_on_the_results": {"notes": ["Charges from +1 to −1 were calculated, in a supercell of 96 atoms whose images lie 9.2 Å apart. There, at one mean-value k-point, away from Γ, VASP relaxed twelve defect structures with PBEsol, and then, with r²SCAN, the best at each charge that the defect held. A relaxation stops, often at its first step in the second functional, once it is predicted to gain under 4 meV more in the first or 8 meV in the second, and that gain is counted. One that runs out of steps may have up to 50 meV left. The size correction (after Kumagai and Oba) uses a static permittivity of 7.0 to 10.4 by axis. Of three sites it is on the one that is lowest at a charge of +1, by 0.43 and 0.90 eV in PBEsol. Its other charges were started only there, and on another site its levels may differ. Of the eight sites that O has, only three were calculated.", "Aligned by the mean electrostatic potential, HSE06's valence-band top lies 0.57 eV below r²SCAN's, and its conduction-band bottom 0.64 eV above r²SCAN's, whose gap is 2.75 eV with the supercell's settings. Unless it is said below, a deep level stays put while those edges move, so its depth changes by that edge's shift.", "The formation energies and levels are from single points in our DFT code with r²SCAN, at the same k-point, on the structures that VASP relaxed: the perfect cell's and the defect's at charges of +1, 0 and −1. The elements' energies are our DFT code's too, as the chemical potentials are. The structures, the spins, the orbitals that decide which states count and the relaxation that follows a capture are VASP's. So are r²SCAN's own gap and band edges above, and the energy by which the perfect crystal traps a carrier, which therefore compares only roughly with the energies here.", "It isn't known whether the defect can turn negative.", "At a charge of +1, it has 1 V at 2.14 Å, where O had 1 V at 1.58 Å, and lies 0.5 Å off the site. At a charge of 0, with one unpaired electron and 85% of the atoms' spin on one V, it has 1 V at 2.23 Å, where O had 1 V at 1.58 Å, and lies 0.5 Å off the site.", "Where a closed shell's last filled and first empty orbitals lay close in energy and were at least partly localised, our DFT code relaxed it in r²SCAN both without spin and as a triplet. For the charge of −1, where they lay 0.03 eV apart, the triplet was then relaxed in VASP too, and there it lies 0.08 eV lower than the closed shell once the spread carriers have moved with the band edges (0.71 eV lower before), and so takes its place. So the spin at −1 is unsure in r²SCAN. No state with opposed spins and no net moment was sought.", "At a charge of +1 the defect can capture an electron from the conduction-band bottom, which frees 2.09 eV. The energy that the atoms then give to phonons is uncertain, since before they move the captured carrier may lie partly in a band, so it isn't given, and nor is what follows from it. Any error in HSE06's gap passes into these energies. The electron is taken from its band's edge, though by this method it first traps itself in this crystal, by 0.82 eV, which would lower the zero-phonon line by as much.", "This method gives each carrier all of its band edge's move from r²SCAN to HSE06, or none of it, though a carrier may really take a part. Carriers in a wide orbital are given all of it, which raises the calculated state by 0.6 eV at a charge of −1, and may be too much. So the energy at a charge of −1 turns on that, and isn't settled. That leaves the list of stable charges unsettled.", "These numbers aren't settled, and are only for information. The charges that came out stable are +1 and 0. With the Fermi level at the valence-band top, the formation energy came out at 5.08 eV at a charge of −1.", "Cl₂ and O₂ are taken as no richer than at 1000 K and 1 bar, and all else is at 0 K. With the Fermi level less than 0.76 eV above the valence-band top its energy is below zero, so it would form until it had pushed the Fermi level back. The supercell's shape and volume were held, and the strain around this Cl reaches its images, so the formation energies may be too high or too low.", "The remaining notes are on the crystal's structure and ground state.", "The crystal lies 7 meV per atom above another structure of this formula, a measured one (COD 4336278) in space group P2_1/c too but with its atoms arranged differently."]}, "run_times": {"this_property": ["Our DFT code, r²SCAN single point (48 atoms, 16 k-points): 14 s on 16 vCPUs (AMD EPYC).", "Our DFT code, HSE06 single point with band energies (48 atoms, 16 k-points, bands at 1 k-point): 7.8 min on 32 vCPUs (AMD EPYC).", "Our DFT code, r²SCAN single point with band energies (48 atoms, 30 k-points, bands at 4 k-points): 20 s on 16 vCPUs (AMD EPYC).", "Our DFT code, r²SCAN DFPT Γ-point phonons, permittivity and Born charges with their ground state (48 atoms, 24 k-points, further k-points of its own for the field's response): 5.2 min on 16 vCPUs (AMD EPYC).", "pydefect, finite-size charge corrections, 14 runs: 3 to 4 s each on 4 vCPUs, summing to 47 s.", "Our DFT code, r²SCAN relaxation of a supercell's atoms, to compare its spins, 2 runs (96 atoms, 1 k-point): 8.7 min (4 steps) and 58 min (spin-polarised, 11 steps) on 4 vCPUs (Intel Xeon).", "Our DFT code, r²SCAN single point, 4 runs (96 atoms, 1 k-point): from 39 s (charged cell) to 4.0 min (spin-polarised, charged cell) on 4 vCPUs (Intel Xeon), summing to 9.8 min.", "Its runs, timed or not, include those on the perfect crystal, and any on an element, but not those behind its hull of competing phases."]}}